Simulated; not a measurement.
{"formula": "TiNi14Sn", "space_group": "P4/mmm", "property": "electric field gradients and quadrupole couplings", "method": {"name": "r²SCAN", "program": "our DFT code", "known_error": "In our tests on 74 crystals, none a known magnet or with a U, 83 quadrupole couplings lay typically 10% from the measured ones, but small ones can be far off, and in four salts with nearly degenerate d orbitals Fe's Mössbauer splittings were mostly 1.6 to 3 times too large."}, "notes": ["The gradients are for atoms at rest. Vzz is the tensor's principal value of largest size. A coupling is the size of eQVzz/h, for the isotope's tabulated quadrupole moment Q (Stone, IAEA, INDC(NDS)-0833, 2021). A site's number counts its element's sites in the structure's order.", "Spin–orbit coupling is left out, which can move the gradients at and beside Sn. In our tests it moved some heavy elements' by next to nothing, and Bi's in Bi₂Se₃ by over half.", "The gradients are those of the magnetic state, whose order, uneven filling of the orbitals or slight distortion can give a site a gradient or an asymmetry that the structure's symmetry forbids. Where it makes a site's atoms differ, the largest is given. An NQR line leaves out the hyperfine field of that order, which would split it.", "The remaining notes are on the crystal's structure and ground state.", "r²SCAN can give a metal moments that are too large, or that the real one lacks, and can choose the wrong order."], "caution": "Some of these results are doubtful; see the notes after them.", "values": {"sites": {"Ti": {"Vzz_1e21_V_per_m2": -1.98, "asymmetry": 0.0, "Vzz_axis": "along c", "isotope": "49Ti", "quadrupole_coupling_size_MHz": 11.8, "highest_NQR_line_MHz": 2.54}, "Ni1": {"Vzz_1e21_V_per_m2": 1.51, "asymmetry": 0.0, "isotope": "61Ni", "quadrupole_coupling_size_MHz": 5.92, "highest_NQR_line_MHz": 2.96}, "Ni2": {"Vzz_1e21_V_per_m2": -1.32, "asymmetry": 0.0, "isotope": "61Ni", "quadrupole_coupling_size_MHz": 5.19, "highest_NQR_line_MHz": 2.59}, "Ni3": {"Vzz_1e21_V_per_m2": 1.48, "asymmetry": 0.03, "isotope": "61Ni", "quadrupole_coupling_size_MHz": 5.78, "highest_NQR_line_MHz": 2.89}, "Ni4": {"Vzz_1e21_V_per_m2": 3.84, "asymmetry": 0.86, "isotope": "61Ni", "quadrupole_coupling_size_MHz": 15.1, "highest_NQR_line_MHz": 8.41}, "Ni5": {"Vzz_1e21_V_per_m2": -0.41, "asymmetry": 0.68, "isotope": "61Ni", "quadrupole_coupling_size_MHz": 1.61, "highest_NQR_line_MHz": 0.867}, "Sn": {"Vzz_1e21_V_per_m2": 2.51, "asymmetry": 0.0}}}, "structure": {"cell": {"a": 5.043, "c": 7.1}, "sites": [["Ti", "1a", 0, 0, 0], ["Ni", "1b", 0, 0, 0.5], ["Ni", "1d", 0.5, 0.5, 0.5], ["Ni", "2e", 0, 0.5, 0.5], ["Ni", "2f", 0, 0.5, 0], ["Ni", "8r", 0.2461, 0.2461, 0.2625], ["Sn", "1c", 0.5, 0.5, 0]], "relaxed_in": "r²SCAN", "starting_structure": "a calculated one from the Alexandria database"}, "ground_state": {"method": "r²SCAN", "program": "our DFT code", "energy_above_hull_meV_per_atom": 55, "magnetic_order": "ferromagnetic", "kind_of_order_is_decided_in_this_method": false}, "notes_on_the_results": {"notes": ["The gradient at Ni1, Ni2, Ni3, Ni4 and Ni5 is less sure than the known error says. In our repeats of gradients over 0.3 × 10²¹ V/m² that passed our other checks, our DFT code's and VASP's sizes differed by over a quarter at 17 of 48 sites of Ni and 12 of 44 of Ir, against 4% of all others.", "At Ni1, Ni2, Ni3, Ni4, Ni5 and Sn, a coarser mesh of k-points may change the gradient by up to a quarter, or by 0.04 × 10²¹ V/m² where it is small.", "Where the asymmetry is near 1, Vzz's sign and axis say little.", "The remaining notes are on the crystal's structure and ground state.", "The magnetic order is undecided, since the lowest states are too close to rank with confidence."]}, "run_times": {"this_property": ["Our DFT code, r²SCAN single point with electric field gradients, 2 runs (16 atoms, spin-polarised): 65 s (490 k-points) and 98 s (972 k-points) on 16 vCPUs (Intel Xeon)."]}}